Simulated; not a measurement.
{"formula": "MnAuCl4", "space_group": "C2/c", "property": "magnetic ground state among collinear orders", "method": {"name": "r²SCAN+U+rVV10 (U = 1.7 eV on Mn)", "program": "dft", "known_error": "On oxides and halides with a U in our tests, it told rightly whether a magnet has a net moment or is an antiferromagnet in 158 of 184, missed measured ordered moments by 0.3 μB on average, and gave an order to 10 of 11 that really have none. Its competing phases and elements may have used any of our builds. Put on one zero, their energies agreed within 0.13 meV per atom in nine of ten, but about one magnetic run in fifty ended in another state."}, "notes": ["The moments are spins alone, and a site's is that within a sphere whose radius is about 0.4 of its atom's shortest bond.", "A label such as Cl1 counts that element's sites, in the structure's order.", "The values with spin–orbit coupling rest on a further run, with no atom moved and the spins started along c. All the others leave it out.", "In our tests on five chlorides and bromides, the gap in r²SCAN with a U was up to 1.5 eV too narrow."], "caution": "Some of these results are doubtful; see the notes after them.", "values": {"magnetic_order": "antiferromagnetic", "kind_of_order_is_decided_in_this_method": true, "net_moment_μB_per_formula_unit": 0.0, "site_moments_μB": {"Mn": [3.87, -3.87], "Cl1": [0.05, -0.05]}, "with_spin_orbit": {"sizes_of_spin_moments_μB": {"Mn": 3.89}}, "without_it_on_the_same_k_points": {"sizes_of_spin_moments_μB": {"Mn": 3.87}}, "list_of_orders": [{"order": "the ground state's order (spins opposed in all of the Mn–Mn pairs at 3.53 Å, none at 6.63 Å and none at 7.95 Å)", "energy_meV_per_magnetic_atom": -8.3}, {"order": "spins opposed in half of the Mn–Mn pairs at 3.53 Å, all at 6.63 Å and all at 7.95 Å", "energy_meV_per_magnetic_atom": -1.5}, {"order": "parallel spins", "energy_meV_per_magnetic_atom": 0}, {"order": "spins opposed in all of the Mn–Mn pairs at 3.53 Å, none at 6.63 Å and all at 7.95 Å", "energy_meV_per_magnetic_atom": 3.6}]}, "structure": {"cell": {"a": 6.762, "b": 16.882, "c": 5.955, "beta": 95.54}, "sites": [["Mn", "4e", 0, 0.0544, 0.25], ["Au", "4e", 0, 0.6587, 0.25], ["Cl", "8f", 0.2083, 0.0485, 0.5761], ["Cl", "8f", 0.1864, 0.16, 0.0795]], "relaxed_in": "r²SCAN+U+rVV10 (U = 1.7 eV on Mn)", "starting_structure": "a calculated one from the Alexandria database"}, "ground_state": {"method": "r²SCAN+U+rVV10", "program": "dft", "energy_above_hull_meV_per_atom": 155}, "notes_on_the_results": {"notes": ["By their coarse meshes of k-points, the list's energies can be several meV off.", "Spins are opposed in all of the Mn–Mn pairs at 3.50 Å. The spins form (010) layers 1.8 to 6.6 Å apart, two up and two down.", "This is the lowest state found from 13 collinear starts. The list's distances and energies, per Mn, are from rougher runs with fewer k-points, on the structure relaxed from parallel spins. With the two compared states relaxed and with the full k-points, this state lies 10.0 meV per Mn below parallel spins. The list leaves out further states, from +3.8 up.", "The electrons with a U may settle in several states, and this is the lowest that a search found in this cell."]}}